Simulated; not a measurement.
{"film": "amorphous In–Ga–Zn oxide (In:Ga:Zn = 1:1:2)", "atoms_in_a_cell": {"In": 18, "Ga": 18, "Zn": 36, "O": 90}, "method": "Plane-wave PAW calculations in our DFT code, on periodic amorphous cells of about 72 metal atoms, which a learned potential quenched and r²SCAN relaxed. The other methods are single points there, and the nuclei are at rest. DD-PBE0 has 1/ε∞ of exact exchange, and HISS is a double range-separated hybrid. DD-RSH-CAM has Thomas and Fermi's range here, counting the d shells, which isn't fitted to ε(q) as the published method's is. In the gaps that share is 0.28 and that range 1.28 Å⁻¹, while for ε∞ DD-PBE0's share is 1.11 over r²SCAN's ε∞ of the cell. The structures are from the one k-point (¼, ¼, ¼), and the levels and masses from a 2×2×2 mesh that includes Γ. Permittivities are by perturbation theory, with the field on a shifted 2×2×2 mesh. The middle of the smooth cutoff is at 540 eV, or 510 in the hybrids and 570 in TASK, and the ageing's trials were at 330.", "film's_making": "The film is modelled by 8 cubic, periodic and stoichiometric cells of 162 atoms, with no surface and no hydrogen of their own. A learned potential cooled each from a melt, at 30 K/ps from 1,900 to 700 K, at no pressure. Most compositions were cooled more slowly, but those like this one then tend to crystallise. r²SCAN relaxed the cells to zero pressure, though a cube keeps a shear stress of about 1 GPa, and aged them: it put a vacancy (neutral, and +2) or a proton at each O, or a hydride beside each metal atom, relaxed, undid that and relaxed again, and kept any form that was over 0.04 eV lower with no O–O or metal–metal bond. A wider search can still find lower ones. A sputtered or ALD film isn't made so, and its structure may differ.", "definitions": "The gap is from the highest filled level to the lowest empty one. The former is a localised tail state, so it isn't a Tauc gap. An edge's zero is the electrostatic potential within 0.5 Å of the O nuclei, less the free atom's, as a mean. It depends on the PAW datasets, so only changes between films in one method mean anything. Those aren't band offsets, since the zero moves with O's neighbours, as a core level does. The mass is the mean of three at the conduction band's minimum, with no carriers. The ions' part is harmonic and at fixed strain, and one soft mode can raise it greatly, so a film's is its cells' median. A metal atom is bonded to each O within 2.65 Å for In, 2.4 for Ga and 2.5 for Zn. The number of atoms that a state is spread over is the inverse of the sum of their shares' squares. Bragg strength is the mean of the three largest |⟨exp(ik·r)⟩|², and crystal-like atoms are counted by Steinhardt's q₆, each for the more ordered of the cations and the anions. A cell that passed 0.35 or 25% was dropped.", "known_errors": "In one cell of InGaZnO₄, Γ alone gave gaps within 0.05 eV (1.1%) of this mesh's in r²SCAN, TASK, HSE06, PBE0, DD-RSH-CAM and G₀W₀, and finer meshes raised r²SCAN's ε∞ by 0.4%. G₀W₀'s gap there, at Γ, was 21% wider from HSE06 than from r²SCAN. Before any ageing, eight cells of InGaZnO₄ that were three times as large had mean gaps at Γ 11 ± 4% narrower in r²SCAN and 7 ± 2% in HSE06 than eight of this size (with standard errors). So the gap isn't converged in size, probably since a larger cell holds a deeper tail state. In r²SCAN those cells were 1.3 ± 0.8% denser, and their mean bonds 0.1 to 0.2% longer. For ten cells drawn at random across the films, r²SCAN in VASP (at 600 eV, with its own PAW datasets) gave gaps at Γ 1.2 to 2.7% narrower than our DFT code's, and pressures of 0.8 to 1.1 GPa, which our DFT code's stiffnesses turn into 0.8 to 1.2% more volume. With harder datasets, at 750 eV and Γ alone, one of them had −0.6 GPa.", "lab_check": "Against measured films, r²SCAN's densities of InGaZnO₄, In₂O₃ and Ga₂O₃ were 2.3% off and the peaks of six bond lengths 0.9% (root mean squares), within our bars of 5 and 2%. Ten measured gaps, of eight compositions from In:Ga:Zn 1:0:1 to Ga₂O₃, were compared with the nearest of ours. On average HSE06's were 21% too narrow, which misses our bar of 15%, r²SCAN's 56%, TASK's 25% and those of G₀W₀ on r²SCAN 6%, while HISS's were 8% too wide, DD-PBE0's 9% and DD-RSH-CAM's 34%. A measured gap is an extrapolated onset, which leaves out the tail states that set these. HSE06's changes with composition were off by 18% of the measured changes (0.14 eV), within our bar of 50%. With no bar set, for InGaZnO₄ and Ga₂O₃ the root of DD-PBE0's ε∞ was 3 to 5% under the refractive index at 620 to 980 nm, and that ε∞ with the ions' part was 1 and 10% over the static permittivity. The masses and edges weren't checked.", "cell": 2, "structure_in_r²SCAN": {"cube's_side_Å": 12.7859, "positions_Å": ["In 2.146 6.038 8.761", "In 11.521 2.248 0.589", "In 9.541 3.900 10.588", "In 12.376 3.374 8.257", "In 9.978 0.842 8.542", "In 7.128 2.129 9.262", "In 0.376 7.912 6.643", "In 1.460 1.058 3.004", "In 4.876 10.250 0.166", "In 11.611 10.758 7.096", "In 4.479 6.448 1.655", "In 0.978 5.482 1.210", "In 2.516 3.426 6.853", "In 2.981 9.338 3.410", "In 6.381 8.703 4.046", "In 10.453 5.547 0.911", "In 4.317 0.697 7.637", "In 11.007 6.164 8.570", "Ga 3.309 3.928 3.450", "Ga 6.556 9.262 7.371", "Ga 12.107 10.062 3.931", "Ga 8.884 1.137 5.299", "Ga 3.784 8.510 6.608", "Ga 3.102 2.671 10.252", "Ga 12.166 1.112 5.891", "Ga 12.390 0.490 10.589", "Ga 6.936 11.860 9.727", "Ga 8.112 10.835 1.482", "Ga 12.676 8.416 0.165", "Ga 9.104 10.813 4.578", "Ga 6.312 3.133 6.153", "Ga 4.326 1.162 4.484", "Ga 1.297 10.893 1.422", "Ga 1.727 11.037 9.006", "Ga 10.938 0.346 3.124", "Ga 12.551 8.698 9.794", "Zn 10.054 8.561 1.642", "Zn 7.811 7.277 9.409", "Zn 6.042 11.547 4.665", "Zn 3.007 11.575 5.697", "Zn 7.561 9.854 11.562", "Zn 9.883 7.683 11.265", "Zn 2.108 6.197 4.315", "Zn 3.265 5.125 11.527", "Zn 4.496 5.650 6.246", "Zn 7.037 6.531 6.205", "Zn 12.406 7.283 3.162", "Zn 5.089 7.240 11.183", "Zn 6.311 0.685 1.521", "Zn 6.294 3.518 2.883", "Zn 11.587 5.485 5.540", "Zn 9.629 3.475 3.521", "Zn 4.557 10.469 9.442", "Zn 1.278 0.682 7.956", "Zn 12.510 3.846 3.243", "Zn 1.827 0.959 12.517", "Zn 2.622 8.480 11.184", "Zn 8.475 11.344 7.287", "Zn 0.169 3.854 11.199", "Zn 7.234 7.639 0.763", "Zn 11.103 11.450 0.283", "Zn 10.109 10.820 10.220", "Zn 5.323 4.804 9.121", "Zn 4.100 11.891 2.447", "Zn 9.513 3.410 6.899", "Zn 7.927 6.232 3.164", "Zn 6.000 2.902 11.917", "Zn 4.891 0.170 11.408", "Zn 8.501 0.453 12.036", "Zn 9.373 8.079 6.101", "Zn 8.497 3.127 0.619", "Zn 7.229 5.535 11.562", "O 12.436 0.862 4.115", "O 4.863 12.503 5.844", "O 5.798 10.643 10.981", "O 11.147 12.136 11.230", "O 6.261 7.299 2.547", "O 1.898 4.091 10.462", "O 0.337 6.673 4.933", "O 7.753 7.814 7.554", "O 9.624 2.113 11.963", "O 10.385 1.372 6.471", "O 2.902 9.645 5.486", "O 12.548 9.626 5.668", "O 8.007 10.245 3.250", "O 5.125 12.453 9.318", "O 2.773 2.001 8.596", "O 2.843 12.467 3.936", "O 3.338 1.756 6.018", "O 4.585 3.743 10.752", "O 3.234 7.314 3.210", "O 0.774 7.580 1.511", "O 10.993 7.167 6.665", "O 5.724 2.376 7.771", "O 9.431 6.185 9.849", "O 4.162 8.431 12.359", "O 10.932 4.538 7.230", "O 9.674 10.209 0.734", "O 2.803 10.096 10.105", "O 10.123 3.464 1.608", "O 6.666 1.092 11.116", "O 11.033 7.546 0.029", "O 0.168 1.797 11.806", "O 2.638 11.936 7.628", "O 7.281 3.783 10.566", "O 4.816 9.227 7.966", "O 7.947 12.579 1.011", "O 7.925 0.294 8.581", "O 0.304 2.512 1.987", "O 7.982 8.026 11.303", "O 1.079 12.569 9.796", "O 3.794 4.894 7.958", "O 5.140 7.462 5.811", "O 11.862 5.596 2.449", "O 8.063 7.356 4.803", "O 3.167 4.713 5.196", "O 2.914 5.577 0.500", "O 10.203 11.558 8.376", "O 3.227 2.148 3.193", "O 9.134 2.799 8.790", "O 4.751 4.632 2.624", "O 0.548 2.237 6.772", "O 1.021 4.735 7.619", "O 4.976 10.169 3.427", "O 6.312 4.889 6.721", "O 5.591 2.648 4.570", "O 11.552 4.394 9.928", "O 3.330 1.362 11.514", "O 3.066 10.325 1.469", "O 3.214 6.740 10.376", "O 5.563 0.200 3.257", "O 8.233 12.241 5.488", "O 11.787 1.559 9.196", "O 8.926 4.907 12.359", "O 4.885 12.318 0.521", "O 1.497 12.697 1.227", "O 5.938 6.306 12.784", "O 11.124 8.690 3.240", "O 12.269 4.541 0.018", "O 9.689 10.006 6.140", "O 1.629 4.690 3.066", "O 12.707 12.446 6.837", "O 11.176 0.283 1.348", "O 2.367 7.462 7.165", "O 0.958 10.308 3.154", "O 0.075 7.160 8.753", "O 9.534 1.415 3.638", "O 7.335 10.439 8.543", "O 6.202 6.314 9.922", "O 8.923 6.984 1.639", "O 0.708 8.311 11.300", "O 0.297 9.916 8.491", "O 6.650 2.614 0.971", "O 6.874 9.652 0.681", "O 8.091 2.644 5.958", "O 7.956 4.359 3.306", "O 11.178 3.870 4.617", "O 6.770 9.957 5.689", "O 12.686 10.253 0.437", "O 8.396 11.525 10.939", "O 10.773 8.995 10.081", "O 10.766 11.426 3.913"], "greatest_shear_stress_from_being_held_cubic_GPa": 1.0}, "network_in_r²SCAN": {"percent_of_atoms_by_their_number_of_bonds": {"In": {"5": 61, "6": 39}, "Ga": {"4": 89, "5": 6, "6": 6}, "Zn": {"3": 6, "4": 81, "5": 14}, "O": {"3": 46, "4": 54}}, "bonds'_quartiles_Å": {"In–O": [2.108, 2.134, 2.221], "Ga–O": [1.825, 1.855, 1.89], "Zn–O": [1.936, 1.995, 2.059]}, "percent_of_linked_polyhedra_that_share": {"a corner": 83, "an edge": 17, "a face": 0}, "radius_of_a_cell's_widest_void_to_the_nuclei_Å": 2.6, "Bragg_strength": 0.13, "percent_of_crystal-like_atoms": 1, "mean_Bader_charges_e": {"In": 1.94, "Ga": 1.94, "Zn": 1.3, "O": -1.3}}, "edge_states_in_HSE06": {"highest_filled": {"atoms_that_it_is_spread_over": 15, "percent_on": {"In": 1, "Ga": 1, "Zn": 12, "O": 86}}, "lowest_empty": {"atoms_that_it_is_spread_over": 144, "percent_on": {"In": 18, "Ga": 9, "Zn": 24, "O": 49}}}, "warnings_on_these_values": ["permittivities: soft_polar_mode"], "values": {"gap, in eV": {"r²SCAN": 1.35, "TASK": 2.32, "HSE06": 2.47, "HISS": 3.37, "DD-PBE0": 3.45, "DD-RSH-CAM": 4.23, "G₀W₀ on r²SCAN": 2.87}, "valence edge against a reference at the O atoms, in eV": {"r²SCAN": -10.12, "TASK": -10.61, "HSE06": -10.94, "HISS": -11.96, "DD-PBE0": -11.57, "DD-RSH-CAM": -12.38}, "conduction edge against a reference at the O atoms, in eV": {"r²SCAN": -8.77, "TASK": -8.29, "HSE06": -8.48, "HISS": -8.59, "DD-PBE0": -8.12, "DD-RSH-CAM": -8.16}, "electron's effective mass, in m₀": {"r²SCAN": 0.237, "TASK": 0.299, "HSE06": 0.268}, "optical permittivity ε∞": {"r²SCAN": 4.02, "DD-PBE0": 3.57}, "ions' part of the static permittivity": {"r²SCAN": 8.2}, "density, in g/cm³": {"r²SCAN": 5.65}, "mean In–O bond, in Å": {"r²SCAN": 2.171}, "mean Ga–O bond, in Å": {"r²SCAN": 1.869}, "mean Zn–O bond, in Å": {"r²SCAN": 2.006}, "mean number of bonds of In": {"r²SCAN": 5.39}, "mean number of bonds of Ga": {"r²SCAN": 4.17}, "mean number of bonds of Zn": {"r²SCAN": 4.08}, "mean number of bonds of O": {"r²SCAN": 3.54}}, "ageing_in_r²SCAN": {"trials": 342, "of_which_lowered_the_cell": 0, "lower_forms_taken": 0, "each_cell's_fall_in_energy_eV": [0.0], "like_trials_afterwards_at_random_sites": 24, "falls_of_over_0.04_eV_in_those": []}, "note_on_the_runs": "A run of the ageing, or of its test, holds dozens to hundreds of relaxations, of which only the longest gives the steps and atoms below. A figure in a warning there is one run's.", "run_times": ["anneals by molecular dynamics, and relaxations with a learned potential, and not DFT, 5 runs (162 atoms): 123 to 1,066 s each on one shared H100.", "r²SCAN relaxation of the atoms and the volume, in our DFT code (162 atoms): 11 s on one H200.", "r²SCAN relaxations that age the cell, in our DFT code (163 atoms): 1,216 s on one H200.", "permittivities by perturbation theory, in r²SCAN and then DD-PBE0, in our DFT code (162 atoms): 165 s on one H200.", "single points in r²SCAN, TASK, HSE06, HISS, DD-PBE0, DD-RSH-CAM, with the search for lower states, in our DFT code (162 atoms): 181 s on one H200.", "G₀W₀ on r²SCAN, in our DFT code (162 atoms): 42 s on one H200.", "effective masses by perturbation theory, in r²SCAN, TASK and HSE06, in our DFT code (162 atoms): 22 s on one H200.", "r²SCAN relaxations that test the cell's ageing, in our DFT code (161 atoms): 85 s on one H200."]}